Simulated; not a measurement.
{"formula": "Tl3MnAl2Te6", "space_group": "C2/m", "property": "plasma frequency and Fermi velocity", "method": {"name": "r²SCAN+rVV10", "program": "The DFT code and BoltzTraP2 26.3.1", "known_error": "In our tests on 28 metals, its plasma frequencies missed the measured ones by 13% in the median and were mostly too high, most of all in the magnets Fe and FeSn, at 1.7 and 2.6 times the measured."}, "notes": ["BoltzTraP2 interpolated the bands from 504 irreducible k-points. The sums over the Fermi surface are at 300 K, without spin–orbit coupling. The plasma frequency is Drude's, unscreened. All electrons are taken to have one mean free path λ, which isn't calculated. Correlations that make electrons heavier are left out.", "These are the figures of the magnetic order that is given, and can change much with that order.", "The remaining notes are on the crystal's structure and ground state.", "r²SCAN+rVV10 can give a metal moments that are too large, or that the real one lacks, and can choose the wrong order."], "values": {"plasma_frequency_eV": 2.06, "rms_fermi_velocity_1e5_m_per_s": 3.82, "resistivity_times_mean_free_path_1e-16_ohm_m2": 50.5, "lowest_plasma_frequency_eV": 1.91, "highest_plasma_frequency_eV": 2.3, "resistivity_times_mean_free_path_along_best_axis_1e-16_ohm_m2": 43.0, "resistivity_times_mean_free_path_along_worst_axis_1e-16_ohm_m2": 55.6, "spin_polarisation_of_current_percent": 32}, "structure": {"cell": {"a": 7.155, "b": 12.416, "c": 8.122, "beta": 106.88}, "sites": [["Tl", "2a", 0, 0, 0], ["Tl", "4g", 0, 0.3335, 0], ["Mn", "2d", 0, 0.5, 0.5], ["Al", "4h", 0, 0.167, 0.5], ["Te", "4i", 0.2268, 0, 0.6947], ["Te", "8j", 0.2353, 0.3303, 0.6967]], "relaxed_in": "r²SCAN+rVV10", "starting_structure": "a calculated one from the Alexandria database"}, "ground_state": {"method": "r²SCAN+rVV10", "program": "dft", "energy_above_hull_meV_per_atom": 81, "magnetic_order": "ferromagnetic"}, "notes_on_the_results": {"notes": ["The plasma frequency is 2.30 eV at 3° from c, 1.96 along b and 1.91 at 3° from the normal to the bc plane, with a root mean square of 2.06.", "The resistivity times λ is 43.0 × 10⁻¹⁶ Ω m² at 2° from c, 55.1 at 2° from the normal to the bc plane and 55.6 along b, with a harmonic mean of 50.5.", "The mean plasma frequency is 1.67 eV for the majority spin and 1.21 eV for the minority spin, which add in squares. In these sums the two spins have 0.29 and 0.03 states per eV and atom, with root-mean-square velocities of 3.27 and 7.08 × 10⁵ m/s. With one relaxation time, the current's spin polarisation is 32%, in favour of the majority spin."]}, "run_times": {"this_property": ["r²SCAN+rVV10 single point with band energies, 5 runs (12 atoms, 288 k-points, spin-polarised): from 21 s (bands at 72 k-points) to 1.9 min (bands at 504 k-points) on 16 vCPUs, summing to 4.9 min.", "BoltzTraP2, band interpolation and Boltzmann transport, 3 runs (12 atoms, 5 bands): from 3 s (72 irreducible k-points) to 3 s (504 irreducible k-points) on 4 vCPUs (AMD EPYC), summing to 9 s.", "Together these used 80 vCPU-minutes."]}}